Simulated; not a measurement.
{"formula": "AgMn(PO4)2", "space_group": "C2/m", "property": "altermagnetism and spin splitting", "method": {"name": "r²SCAN+U (U = 1.7 eV on Mn)", "program": "dft", "known_error": "Its classing of a given order agreed with a second analysis for all 137 antiferromagnets in our tests, so it is as sure as the calculated order and structure."}, "notes": ["In the calculated order, spins are opposed in all of the Ag–Mn pairs at 3.41 Å and in all of the Ag–Ag pairs at 4.70 Å. The real crystal's pattern can be another.", "The remaining notes are on the crystal's structure and ground state.", "r²SCAN+U can choose the wrong magnetic order, or give one to a crystal that really has none."], "caution": "The crystal's structure or ground state is in some doubt; see the notes after the results.", "structure": {"cell": {"a": 7.857, "b": 5.169, "c": 6.829, "beta": 93.26}, "sites": [["Ag", "2a", 0, 0, 0], ["Mn", "2c", 0, 0, 0.5], ["P", "4i", 0.3451, 0, 0.2826], ["O", "4i", 0.2299, 0, 0.4546], ["O", "4i", 0.2585, 0, 0.0793], ["O", "8j", 0.0374, 0.2556, 0.7007]], "relaxed_in": "r²SCAN+U (U = 1.7 eV on Mn)", "starting_structure": "a calculated one, made by putting other elements into a structure from the Materials Project or the Crystallography Open Database and relaxing it with the learned potential PET-OMat"}, "values": {"is_altermagnet": false, "largest_spin_moment_within_a_sphere_μB": 2.6}, "ground_state": {"method": "r²SCAN+U", "program": "dft", "energy_above_hull_meV_per_atom": 16, "magnetic_order": "antiferromagnetic"}, "notes_on_the_results": {"notes": ["It isn't an altermagnet, since a translation takes one spin's atoms to the other's, which makes the two spins' bands the same at every k-point. None of the orders that were searched is one.", "The remaining notes are on the crystal's structure and ground state.", "The crystal has moments on Ag, which has no U, and in our tests on such compounds the gap in r²SCAN+U was typically a third of HSE06's."]}}